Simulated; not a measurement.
{"formula": "CrN", "space_group": "Fm-3m", "property": "the elastic constants, and the bulk, shear and Young's moduli", "method": {"name": "small strains, starting from the crystal as relaxed in r²SCAN+D4", "program": "our DFT code", "run_in": "r²SCAN+D4", "as_run": ["Our DFT code strained the relaxed crystal, in r²SCAN+D4."], "in_general": "The cell is strained slightly along each independent direction, its atoms are relaxed, and the elastic constants are read from the stresses, in the ground state's own method and magnetic order. The moduli are Hill's means for a dense polycrystal at 0 K. They say how a perfect crystal gives at first, and nothing of when it yields or breaks. Our DFT code, VASP or ABINIT gives the forces and stresses, and our own scripts fit the constants to them. Outside our DFT code they also relax the atoms, and they correct VASP's stress for its cutoff."}, "notes": ["Our DFT code strained the relaxed crystal, in r²SCAN+D4."], "values": {"bulk_modulus_in_GPa": 273, "shear_modulus_in_GPa": 197, "Young's_modulus_in_GPa": 477}, "structure": {"cell": {"a": 4.129}, "sites": [["Cr", "4a", 0, 0, 0], ["N", "4b", 0.5, 0.5, 0.5]], "relaxed_in": "r²SCAN+D4", "starting_structure": "a measured one from the Crystallography Open Database"}, "notes_on_the_results": {"notes": ["Elastic constants in GPa (atoms relaxed under strains of about 1%, averaged over magnetic domains): C₁₁ = 625, C₁₂ = 96.4, C₄₄ = 162.", "A polycrystal, by Hill's mean: bulk modulus 273 GPa, shear modulus 197 GPa, Young's modulus 477 GPa, Poisson's ratio 0.21.", "A scan of these strained cells with the program dftd4 found no sharp step in D4."]}, "run_times": {"this_calculation": ["Our DFT code, r²SCAN+D4 relaxation in a fixed cell for the elastic constants, 7 runs (8 atoms, 4,692 k-points, spin-polarised): from 3.2 min (3 steps) to 11 min (4 steps) on 16 vCPUs (Intel Xeon), summing to 36 min.", "dftd4, D4 dispersion coefficients under strain (8 atoms): 1 s on 4 vCPUs (AMD EPYC).", "Together these used 9.6 vCPU-hours."]}}